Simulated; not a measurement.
{"formula": "Sr2TiMoO6", "space_group": "C2/m", "property": "magnetic ground state among collinear orders", "method": {"name": "r²SCAN+U (U = 1.4 eV on Ti and 2.7 eV on Mo)", "program": "dft", "known_error": "On oxides and halides with a U in our tests, it told rightly whether a magnet has a net moment or is an antiferromagnet in 158 of 184, missed measured ordered moments by 0.3 μB on average, and gave an order to 10 of 11 that really have none. Its competing phases and elements may have used one too. Put on one zero, their energies agreed within 0.13 meV per atom in nine of ten, but about one magnetic run in fifty ended in another state."}, "notes": ["The moments are spins alone, and a site's is that within a sphere whose radius is about 0.4 of its atom's shortest bond. That holds only a third to three quarters of a 4d or 5d ion's spin.", "The crystal's structure is within 0.1 Å of space group I4/m.", "The gap in r²SCAN+U may be too narrow, but a U on Mo or W can also open a gap in a crystal that is really a metal.", "With a U, an order of the d orbitals can distort a crystal far more than it really does."], "caution": "Some of these results are doubtful; see the notes after them.", "values": {"magnetic_order": "antiferromagnetic", "kind_of_order_is_decided_in_this_method": true, "net_moment_μB_per_formula_unit": 0.0, "site_moments_μB": {"Mo": [1.02, -1.02]}, "list_of_orders": [{"order": "the ground state's order (spins opposed in 1/3 of the Mo–Mo pairs at 5.58 Å and all at 5.62 Å)", "energy_meV_per_magnetic_atom": -49}, {"order": "spins opposed in all of the Mo–Mo pairs at 5.58 Å and 1/3 at 5.62 Å", "energy_meV_per_magnetic_atom": -25}, {"order": "spins opposed in 1/3 of the Mo–Mo pairs at 5.58 Å and 2/3 at 5.62 Å", "energy_meV_per_magnetic_atom": -23}, {"order": "spins opposed in 2/3 of the Mo–Mo pairs at 5.58 Å and 1/3 at 5.62 Å", "energy_meV_per_magnetic_atom": -22}, {"order": "parallel spins", "energy_meV_per_magnetic_atom": 0}]}, "structure": {"cell": {"a": 7.855, "b": 7.92, "c": 5.582, "beta": 134.39}, "sites": [["Sr", "4g", 0, 0.2508, 0], ["Ti", "2c", 0, 0, 0.5], ["Mo", "2d", 0, 0.5, 0.5], ["O", "4h", 0, 0.2482, 0.5], ["O", "4i", 0.2149, 0, 0.4334], ["O", "4i", 0.2739, 0, 0.9834]], "relaxed_in": "r²SCAN+U (U = 1.4 eV on Ti and 2.7 eV on Mo)", "starting_structure": "a calculated one from the Materials Project"}, "ground_state": {"method": "r²SCAN+U", "program": "dft", "energy_above_hull_meV_per_atom": 8}, "notes_on_the_results": {"notes": ["By their coarse meshes of k-points, the list's energies can be several meV off.", "The crystal's relaxation began in space group I4/m with 10 atoms in the primitive cell, and didn't keep that symmetry.", "Spins are opposed in 1/3 of the Mo–Mo pairs at 5.58 Å and in all at 5.62 Å. The spins form alternating (001) layers, 4.0 Å apart.", "This is the lowest state found from seven collinear starts. The list's distances and energies, per Mo, are from rougher runs with fewer k-points, on the structure relaxed from parallel spins. With the two compared states relaxed and with the full k-points, this state lies 51 meV per Mo below parallel spins. The list leaves out further states, from −16.4 up. In the list, the state at 0 is a metal.", "The electrons with a U may settle in several states, and this is the lowest that a search found in this cell. The orbitals with a U have less symmetry than the starting structure, and the atoms were free to follow. A run that starts from free atoms' orbitals, with high parallel spins, ends instead in a metal. That lies 7 meV per atom above the lowest state that a search of the orbitals finds, with both on a starting guess that a learned potential had relaxed and DFT hadn't."]}}